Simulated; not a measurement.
{"material": "amorphous Fe₆₇B₂₂C₆Ta₅", "nominal_atomic_percent": {"B": 22.0, "C": 6.0, "Fe": 67.0, "Ta": 5.0}, "how_its_cells_were_made": "The learned potential PET-OMat-S 1.0 cooled 4 melts of about 100 atoms (starting temperature 2400 to 2700 K) at 67 to 73 K/ps, with its pressure corrected to DFT's, to 45% of their starting temperature, and then to 300 K in a few ps. VASP, in r²SCAN at one k-point, with collinear spin from a ferromagnetic start, then relaxed each glass's atoms and volume at 0 K. So fast a quench leaves more disorder than a real glass has, and the composition may really crystallise or unmix.", "cell": "Number 3 of 4. One cell's values scatter about the glass's.", "atoms_in_the_cell": {"B": 21, "C": 6, "Fe": 65, "Ta": 5}, "structure": {"method": "A learned potential's quench, relaxed in r²SCAN by VASP.", "cubic_cell_side_angstrom": 9.989, "positions_angstrom": {"B": [[8.03, 2.76, 7.08], [1.85, 4.46, 1.98], [8.2, 0.0, 3.31], [8.19, 2.47, 1.32], [7.67, 9.63, 6.66], [6.06, 8.63, 0.34], [2.92, 7.79, 7.02], [4.1, 5.89, 4.52], [8.22, 6.09, 1.33], [5.37, 2.01, 4.67], [4.5, 2.02, 0.7], [0.82, 0.6, 1.94], [3.18, 9.32, 5.67], [4.05, 6.71, 0.03], [1.55, 7.27, 2.94], [4.42, 1.56, 7.57], [0.31, 6.6, 3.96], [7.07, 5.07, 0.48], [6.73, 5.94, 7.8], [3.84, 9.71, 2.61], [1.6, 4.83, 7.4]], "C": [[1.3, 1.77, 4.9], [0.56, 1.95, 8.79], [6.68, 7.62, 3.16], [8.27, 3.14, 4.11], [2.88, 9.73, 9.72], [8.89, 8.8, 9.93]], "Fe": [[3.69, 7.69, 3.35], [1.19, 9.12, 6.85], [6.7, 1.45, 7.93], [1.09, 6.86, 7.57], [5.91, 3.53, 1.31], [0.05, 7.2, 9.98], [1.31, 5.06, 9.58], [3.26, 5.73, 8.42], [8.06, 4.21, 2.37], [6.56, 1.33, 0.58], [1.75, 7.79, 4.99], [4.85, 9.95, 4.37], [2.59, 6.33, 1.3], [3.29, 3.71, 0.61], [5.24, 5.37, 6.55], [6.02, 9.35, 2.32], [0.06, 4.24, 3.68], [2.16, 5.48, 3.8], [2.83, 0.98, 1.27], [3.45, 1.53, 5.61], [7.12, 8.82, 4.58], [9.08, 8.48, 7.87], [7.28, 4.1, 8.45], [7.31, 9.5, 8.99], [4.53, 7.69, 5.68], [4.85, 0.35, 9.34], [4.43, 1.94, 2.82], [8.92, 5.96, 7.86], [6.02, 6.28, 4.4], [5.38, 5.25, 9.31], [7.42, 1.47, 5.37], [8.74, 0.41, 1.34], [3.23, 9.81, 7.75], [8.02, 8.13, 1.65], [9.56, 1.65, 3.35], [2.46, 7.87, 9.2], [1.4, 1.49, 6.92], [9.0, 4.69, 0.05], [3.4, 3.56, 7.39], [0.01, 3.6, 7.81], [2.68, 1.91, 9.05], [4.03, 3.81, 4.85], [5.5, 9.89, 6.62], [8.51, 2.16, 9.3], [2.85, 5.85, 6.1], [0.35, 5.46, 5.74], [4.08, 4.74, 2.65], [9.57, 2.63, 5.55], [0.22, 5.88, 1.96], [9.53, 9.95, 5.24], [5.71, 2.93, 6.46], [5.08, 2.93, 9.0], [6.23, 3.84, 3.86], [9.13, 0.94, 7.39], [1.79, 3.58, 5.6], [7.05, 7.59, 6.67], [2.11, 2.73, 3.24], [9.23, 7.56, 5.59], [4.12, 8.58, 0.88], [1.96, 8.79, 1.74], [9.93, 8.75, 3.15], [8.27, 6.43, 3.55], [6.98, 1.68, 3.01], [2.1, 0.2, 3.88], [7.48, 6.98, 9.46]], "Ta": [[0.55, 2.74, 0.92], [5.74, 6.52, 1.63], [0.7, 9.99, 9.53], [5.09, 7.76, 8.3], [7.86, 4.69, 5.76]]}}, "density": {"method": "The volume that VASP's r²SCAN gave after the learned potential's quench.", "known_error": "Against 31 measured amorphous metals it was 3% high on average, and its root-mean-square error in a change was 9%.", "g_per_cm3": 8.05}}